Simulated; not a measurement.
{"formula": "Ni2Te3O7(SeO3)", "space_group": "Pnma", "property": "relaxed structure and formation energy", "method": {"name": "r²SCAN+U (U = 2.4 eV on Ni)", "program": "our DFT code", "known_error": "On oxides and halides with a U in our tests, it missed measured formation enthalpies by 0.03 eV per atom and volumes by 1% on average. Its competing phases and elements may have used any of our builds. Put on one zero, their energies agreed within 0.13 meV per atom in nine of ten, but about one magnetic run in fifty ended in another state."}, "notes": ["A learned potential took the relaxation's first steps, and DFT finished it. No distortion of lower symmetry was looked for, except any that an order of spins or orbitals brings, so the crystal may be unstable against one.", "The values with spin–orbit coupling rest on a further run, with no atom moved and the spins started along c. All the others leave it out. In our tests on six compounds, our DFT code and VASP differed by 0.01 eV per atom on average in the coupling's effect on the formation energy.", "The hull is built from a list of measured and predicted phases of these elements, in the same method. Most of those were relaxed by a learned potential and then loosely by DFT, which in a few left the potential's cell as it was.", "The energies of the metals with a U, and of O₂, F₂ and Cl₂, each have a shift that is fitted to measured formation enthalpies.", "A label such as Te1 counts that element's sites, in the structure's order.", "Our list of phases has no other structure of this formula, so none was compared.", "In our tests on oxides of divalent Mn or Ni, the gap in r²SCAN with a U was mostly too narrow, by up to 1.8 eV.", "With spin–orbit coupling a gap in r²SCAN+U is usually too narrow, so it needn't be nearer the real one than the gap without.", "r²SCAN+U can choose the wrong magnetic order, or give one to a crystal that really has none."], "caution": "Some of these results are doubtful; see the notes after them.", "structure": {"cell": {"a": 8.997, "b": 12.062, "c": 8.302}, "sites": [["Ni", "8d", 0.0225, 0.1248, 0.0173], ["Te", "4c", 0.1035, 0.25, 0.6909], ["Te", "8d", 0.1517, 0.5137, 0.34], ["Se", "4c", 0.3307, 0.25, 0.1879], ["O", "4c", 0.1393, 0.25, 0.16], ["O", "4c", 0.469, 0.25, 0.6331], ["O", "8d", 0.0141, 0.6268, 0.4106], ["O", "8d", 0.1132, 0.5146, 0.1175], ["O", "8d", 0.148, 0.6385, 0.8146], ["O", "8d", 0.1877, 0.1137, 0.8457]], "relaxed_in": "r²SCAN+U (U = 2.4 eV on Ni)", "before_relaxation": {"source": "a calculated one from the Open Quantum Materials Database", "space_group": "Pnma", "cell": {"a": 8.921, "b": 12.004, "c": 8.089}, "sites": [["Ni", "8d", 0.0182, 0.126, 0.0151], ["Te", "4c", 0.107, 0.25, 0.6833], ["Te", "8d", 0.1557, 0.5106, 0.347], ["Se", "4c", 0.3262, 0.25, 0.1795], ["O", "4c", 0.1297, 0.25, 0.1629], ["O", "4c", 0.4596, 0.25, 0.6422], ["O", "8d", 0.0089, 0.6205, 0.4246], ["O", "8d", 0.1146, 0.5125, 0.1158], ["O", "8d", 0.1496, 0.6366, 0.8114], ["O", "8d", 0.189, 0.1207, 0.847]]}}, "values": {"formation_energy_eV_per_atom": -1.167, "energy_above_hull_meV_per_atom": 0, "band_gap_eV": 3.2, "gap_is_direct": true, "least_direct_gap_eV": 3.2, "density_g_per_cm3": 5.45, "volume_Å3_per_atom": 14.08, "magnetic_order": "antiferromagnetic", "kind_of_order_is_decided_in_this_method": true, "net_moment_μB_per_formula_unit": 0.0, "formation_energy_with_spin_orbit_eV_per_atom": -1.155, "band_gap_with_spin_orbit_eV": 3.09, "dimensions_of_bonding": 3, "is_polar": false, "nearest_neighbours_Å": {"Se–O": 1.72, "Te–O": 1.88, "Ni–O": 2.02}, "neighbours": {"Ni": "6 O at 2.02 to 2.19 Å [NiO₆ octahedron, angles 78 to 100°]", "Te1": "5 O (1 at 1.90, 2 at 2.01 and 2 at 2.22 Å)", "Te2": "3 O (2 at 1.88 and 1 at 1.93 Å) [TeO₃ trigonal pyramid]", "Se": "3 O (2 at 1.72 and 1 at 1.74 Å) [SeO₃ trigonal pyramid]", "O1": "1 Se at 1.74 Å and 2 Ni at 2.19 Å", "O2 and O4": "1 Te at 1.88 to 1.90 Å and 2 Ni at 2.02 to 2.12 Å", "O3": "2 Te at 1.93 and 2.01 Å (137° apart)", "O5": "1 Se at 1.72 Å and 1 Ni at 2.08 Å (Se–O–Ni 124°)", "O6": "2 Te at 1.88 and 2.22 Å and 1 Ni at 2.06 Å"}, "shortest_distances_of_other_pairs_Å": {"Ni–Ni": 3.02}, "lowest_mixture_of_other_formulas": [{"formula": "Ni2Te3O8", "space_group": "C2/c", "share_of_atoms": 0.406, "formation_energy_eV_per_atom": -1.225, "structure_is_from": "the Materials Project"}, {"formula": "NiSeO3", "space_group": "C2/c", "share_of_atoms": 0.312, "formation_energy_eV_per_atom": -1.089, "structure_is_from": "the Materials Project"}, {"formula": "TeO2", "space_group": "P4_32_12", "share_of_atoms": 0.281, "formation_energy_eV_per_atom": -1.155, "structure_is_from": "the Materials Project"}], "energy_above_that_mixture_meV_per_atom": -4}, "notes_on_the_results": {"notes": ["Through its 6 O, Ni shares edges with 2 Ni and 1 Te, and corners with 3 Te and 2 Se. Through its 5 O, Te1 shares edges with 2 Ni, and corners with 4 Te (Te–O–Te 136 to 137°). Through its 3 O, Te2 shares corners with 3 Ni and 2 Te (Te–O–Te 136 to 137°). Through its 3 O, Se shares corners with 4 Ni.", "The formation energy is relative to Ni's fitted energy, trigonal Te, trigonal Se and O₂'s fitted energy.", "Occupations of the d shells' natural orbitals, out of 1 for each spin, with U = 2.4 eV on Ni: Ni, majority 1.00 × 3, 0.99 × 2 and minority 1.00 × 2, 0.99, 0.14, 0.12.", "The band gap is direct, at Γ.", "Its band edges weren't searched for again with spin–orbit coupling, so its gap with that may be too wide."]}, "run_times": {"relaxation_and_ground_state": ["The learned potential PET-OMat, first guess at the structure, which DFT may not use (64 atoms): 11 s on 4 vCPUs (AMD EPYC).", "Our DFT code, r²SCAN+U single point, 39 runs: from 15 s (64 atoms, 18 k-points, spin-polarised, light settings) to 8.5 min (64 atoms, 54 k-points, spin-polarised) on 16 vCPUs, summing to 50 min.", "Our DFT code, r²SCAN+U relaxation (64 atoms, 18 k-points, spin-polarised, 8 steps): 48 s on 16 vCPUs (AMD EPYC).", "Our DFT code, r²SCAN+U single point with band energies, 3 runs (64 atoms, spin-polarised): from 63 s (54 k-points, bands at 5 k-points) to 3.3 min (54 k-points, bands at 59 k-points) on 16 vCPUs (Intel Xeon), summing to 5.6 min.", "Our DFT code, r²SCAN+U+SOC single point with band energies (64 atoms, 8 k-points, bands at 12 k-points): 3.7 min on 16 vCPUs (Intel Xeon).", "Together these used 16 vCPU-hours."]}}